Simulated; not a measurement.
{"formula": "SrSmCuS3", "space_group": "Pnma", "property": "effective masses", "method": {"name": "r²SCAN without spin–orbit coupling or phonons, as the bare bands' conductivity masses, averaged over each edge's carriers at 300 K", "program": "Our DFT code and BoltzTraP2 26.3.1", "known_error": "We have no test with 4f electrons in the core, and in our tests against HSE06 with spin–orbit coupling, r²SCAN's mean masses were 8% off for the electrons of 12 semiconductors and 13% off for the holes of nine, which were mostly too light."}, "notes": ["A carrier's mass is the harmonic mean over directions.", "The distance to the next band is the least at one k-point, among the states within 0.1 eV of the edge.", "Real 4f levels, which are left out, can lie within the gap, and then take the place of a band edge.", "The remaining notes are on the crystal's structure and ground state.", "Sm is calculated as trivalent, with its 4f electrons held in the core, so their moment and levels are left out. Its PAW file is pslibrary's, regenerated with an added f projector that was set by agreement with VASP.", "Sm's empty 4f level may really lie below the conduction band, and narrow the gap.", "r²SCAN puts Cu's and Ag's filled d levels too high, so such a compound's gap is typically 0.6 to 1.1 eV too narrow, and can close."], "caution": "The crystal's structure or ground state is in some doubt; see the notes after the results.", "structure": {"cell": {"a": 10.491, "b": 3.974, "c": 12.983}, "sites": [["Sr", "4c", 0.2154, 0.25, 0.0027], ["Sm", "4c", 0.4813, 0.25, 0.7638], ["Cu", "4c", 0.2688, 0.25, 0.2766], ["S", "4c", 0.1031, 0.25, 0.3952], ["S", "4c", 0.2374, 0.25, 0.6738], ["S", "4c", 0.4501, 0.25, 0.3802]], "relaxed_in": "r²SCAN", "starting_structure": "a measured one from the Crystallography Open Database"}, "values": {"electron_mass_mₑ": 0.64, "electron_masses_by_direction_mₑ": {"along b": 0.37, "along c": 1.0, "along a": 1.0}, "electron_density_of_states_mass_mₑ": 0.72, "effective_density_of_conduction_states_at_300_K_per_cm3": 1.5e+19, "conduction_bottom_at": "Γ", "distance_to_the_next_conduction_band_eV": 0.26, "hole_mass_mₑ": 1.3, "hole_masses_by_direction_mₑ": {"along b": 0.66, "along a": 1.8, "along c": 3.3}, "hole_density_of_states_mass_mₑ": 1.5, "effective_density_of_valence_states_at_300_K_per_cm3": 4.8e+19, "valence_top_at": "Γ", "distance_to_the_next_valence_band_eV": 0.0}, "ground_state": {"method": "r²SCAN", "program": "our DFT code", "energy_above_hull_meV_per_atom": 0, "magnetic_order_without_4f_moments": "none"}, "notes_on_the_results": {"notes": ["The remaining notes are on the crystal's structure and ground state.", "Learned potentials relaxed some other structures of this formula and put them higher, and DFT didn't calculate them, so one may still be lower."]}, "run_times": {"this_property": ["Our DFT code, r²SCAN single point with band energies, 6 runs (24 atoms, 20 k-points): from 15 s (bands at 28 k-points) to 59 s (bands at 320 k-points) on 16 vCPUs (AMD EPYC), summing to 3.5 min.", "BoltzTraP2, band interpolation and Boltzmann transport (24 atoms, 10 bands, 418 irreducible k-points): 10 s on 4 vCPUs (AMD EPYC).", "Together these used 56 vCPU-minutes."]}}